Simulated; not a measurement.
{"formula": "Y3Zn2Si4", "space_group": "C2/m", "property": "relaxed structure and formation energy", "method": {"name": "r²SCAN", "program": "dft", "known_error": "On alloys and other crystals with few anions or none in our tests, it missed measured formation enthalpies by 0.05 eV per atom and volumes by 1.5% on average. Its competing phases and elements may have used any of our builds. Put on one zero, their energies agreed within 0.13 meV per atom in nine of ten, but about one magnetic run in fifty ended in another state."}, "notes": ["A learned potential took the relaxation's first steps, and DFT finished it. No distortion of lower symmetry was looked for, except any that an order of spins or orbitals brings, so the crystal may be unstable against one.", "The hull is built from a list of measured and predicted phases of these elements, in the same method. Most of those were relaxed by a learned potential and then loosely by DFT, which in a few left the potential's cell as it was.", "In our tests the cohesive energies of 22 transition metals missed by 0.4 eV per atom on average, and a compound carries its elements' errors in proportion.", "The states at the Fermi level are averaged over about 0.1 eV.", "A label such as Y1 counts that element's sites, in the structure's order.", "The formation energy is relative to hcp Y (ferromagnetic in r²SCAN, unlike the real metal; the moments lower that metal by about 40 meV per Y atom), hcp Zn and diamond Si.", "Our list of phases has no other structure of this formula, so none was compared."], "values": {"formation_energy_eV_per_atom": -0.728, "energy_above_hull_meV_per_atom": 0, "cohesive_energy_eV_per_atom": 4.5, "band_gap_eV": 0.0, "states_at_fermi_level_per_eV_per_atom": 0.26, "unenhanced_sommerfeld_coefficient_mJ_per_K2_per_mol_of_atoms": 0.6, "density_g_per_cm3": 4.91, "volume_Å3_per_atom": 19.15, "magnetic_order": "none", "dimensions_of_bonding": 3, "is_polar": false, "nearest_neighbours_Å": {"Zn–Si": 2.33, "Y–Si": 3.04}, "neighbours": {"Y1": "8 Si (4 at 3.08, 2 at 3.10 and 2 at 3.11 Å) and 4 Zn at 3.10 Å", "Y2": "8 Si at 3.04 to 3.12 Å and 4 Zn (1 at 3.05, 1 at 3.10 and 2 at 3.12 Å)", "Zn": "3 Si at 2.33 Å and 6 Y (1 at 3.05, 3 at 3.10 and 2 at 3.12 Å)", "Si1": "2 Zn at 2.33 Å, 1 Si at 2.34 Å and 6 Y at 3.07 to 3.12 Å", "Si2": "1 Zn at 2.33 Å, 2 Si at 2.35 Å and 6 Y at 3.04 to 3.11 Å"}, "lowest_mixture_of_other_formulas": [{"formula": "Y2ZnSi3", "space_group": "Imm2", "share_of_atoms": 0.667, "formation_energy_eV_per_atom": -0.716, "structure_is_from": "Alexandria"}, {"formula": "YZnSi", "space_group": "P6_3/mmc", "share_of_atoms": 0.333, "formation_energy_eV_per_atom": -0.727, "structure_is_by_analogy": true}], "energy_above_that_mixture_meV_per_atom": -9}, "structure": {"cell": {"a": 10.704, "b": 4.067, "c": 8.05, "beta": 100.4}, "sites": [["Y", "2a", 0, 0, 0], ["Y", "4i", 0.3341, 0, 0.3295], ["Zn", "4i", 0.3904, 0, 0.7211], ["Si", "4i", 0.0592, 0, 0.3915], ["Si", "4i", 0.2803, 0, 0.9458]], "relaxed_in": "r²SCAN", "before_relaxation": {"source": "a calculated one from the Alexandria database", "space_group": "C2/m", "cell": {"a": 10.693, "b": 4.097, "c": 8.085, "beta": 101.17}, "sites": [["Y", "2a", 0, 0, 0], ["Y", "4i", 0.335, 0, 0.3289], ["Zn", "4i", 0.3889, 0, 0.7206], ["Si", "4i", 0.0593, 0, 0.3923], ["Si", "4i", 0.2805, 0, 0.9469]]}}, "notes_on_the_results": {"notes": ["The relaxed crystal is itself among the listed phases, one from Alexandria.", "No lower state came from starting with parallel spins."]}, "run_times": {"relaxation_and_ground_state": ["The learned potential PET-MAD, first guess at the structure, which DFT may not use (9 atoms): 12 s on 4 vCPUs (AMD EPYC).", "r²SCAN single point, 2 runs (9 atoms): 9 s (200 k-points, light settings) and 11 s (60 k-points, spin-polarised) on 4 vCPUs (AMD EPYC).", "r²SCAN single point, 3 runs (9 atoms): from 7 s (576 k-points) to 8 s (200 k-points, spin-polarised, light settings) on 16 vCPUs (AMD EPYC), summing to 22 s.", "r²SCAN relaxation, 2 runs (9 atoms): 9 s (225 k-points, 5 steps) and 17 s (576 k-points, 4 steps) on 16 vCPUs (AMD EPYC).", "r²SCAN single point with band energies (9 atoms, 240 k-points, bands at 353 k-points): 12 s on 16 vCPUs (AMD EPYC).", "Together these used 18 vCPU-minutes."]}}